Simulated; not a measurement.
{"material": "amorphous Ga₀.₈In₀.₂O₁.₂₉N₀.₁₄ on 4H-SiC", "family": "amorphous insulators on GaN and silicon carbide", "design": {"channel": "4H-SiC", "host": "Ga", "guest": "In", "share": 0.2, "nitrogen": 0.1}, "what": "one periodic stack of amorphous Ga₀.₈In₀.₂O₁.₂₉N₀.₁₄ and 4H-SiC(0001), with two interfaces", "formula": "Ga40In10C120H24N8O75Si120", "method": "Quenched from the melt with the learned potential PET-MAD, and partly relaxed in r²SCAN with the channel's inner planes held. The barriers use this stack's line-up, HSE06 edges for the channel, and dielectric-dependent PBE0 edges for the vibrating glass. The channel is two mirrored halves, whose backs are capped with hydrogen and face each other across a gap.", "check_against_measurements": {"summary": "Barriers for holes were compared with 18 photoemission values from three groups, mostly of simple oxides on GaN. A change of insulator within one group's values was 0.63 eV off, against 1.03 eV for predicting no change, but among the metal oxides alone it was hardly better than predicting no change. Barriers for electrons failed the same check (1.6 eV off, no better than no change), and oxynitrides, the interface's own dipole and the other properties are unchecked.", "properties": {"barrier for holes": {"bar": "missed, with an error in a change of 0.63 eV, where 0.5 was allowed and predicting no change gives 1.03", "least_change_taken_as_resolved": "0.65 eV"}}, "failed": {"barrier for electrons": "an error in a change of 1.63 eV, against a bar of 0.50 and 1.60 for predicting no change"}}, "known_limit": "Against 12 measured cases on GaN and SiC, ten of this method's conduction edges were within about 0.8 eV, as often high as low. MgO's was about 3 eV too low, and that of an oxide of Al and Ti 1.5 eV too high. So a change in the barrier for electrons between insulators was no better than predicting none.", "caveats": ["By our own rule, a cell is partly crystallised if its cations' strongest Bragg peak is over half a perfect crystal's. Glassy ones have 0.15 to 0.4 of it, and some lie between.", "The hybrid's gaps of these glasses can miss those of real films by about 2 eV either way. Silica's is 9.9 eV against a measured 8.9 (Afanas'ev and Stesmans, 2000), and MgO's barriers on GaN are 2.3 eV for holes and 0.1 for electrons, against a measured 1.2 and 2.8 (Supardan and colleagues, 2019)."], "quench_ps": 14.1, "partly_crystallised": false, "strongest_bragg_peak_of_the_cations": 0.466, "barriers_ev": {"electrons": -1.555, "holes": 2.016}, "r2scan_gap_at_one_k_point_ev": 1.45, "largest_force_left_ev_angstrom": 0.202, "structure_from_learned_potential": {"lattice_angstrom": [[9.228, 5.328, 0.0], [-9.228, 5.328, 0.0], [0.0, 0.0, 45.302]], "sites_fractional": [["Si", 0.9998, 0.5065, 0.6063], ["Si", 0.1692, 0.8396, 0.6055], ["Si", 0.997, 0.0064, 0.6081], ["Si", 0.1661, 0.3402, 0.6038], ["Si", 0.3311, 0.67, 0.6051], ["Si", 0.3344, 0.1733, 0.6042], ["Si", 0.4987, 0.5057, 0.6044], ["Si", 0.6672, 0.8399, 0.6049], ["Si", 0.5, 0.005, 0.6054], ["Si", 0.667, 0.3387, 0.6035], ["Si", 0.8367, 0.675, 0.6036], ["Si", 0.8324, 0.1713, 0.6056], ["C", 0.1662, 0.6711, 0.5912], ["C", 0.3338, 0.0051, 0.5912], ["C", 0.1651, 0.1709, 0.5919], ["C", 0.3324, 0.5051, 0.5903], ["C", 0.4986, 0.8366, 0.5915], ["C", 0.5007, 0.3391, 0.5902], ["C", 0.6677, 0.6725, 0.5911], ["C", 0.8324, 0.0054, 0.5912], ["C", 0.667, 0.1708, 0.591], ["C", 0.8344, 0.5057, 0.5909], ["C", 0.0031, 0.842, 0.5918], ["C", 0.9981, 0.3382, 0.5915], ["Si", 0.1664, 0.6671, 0.5497], ["Si", 0.3333, 0.0006, 0.5496], ["Si", 0.1658, 0.1668, 0.5499], ["Si", 0.3331, 0.5009, 0.5491], ["Si", 0.4996, 0.8338, 0.5497], ["Si", 0.5, 0.3343, 0.5491], ["Si", 0.6668, 0.6677, 0.5494], ["Si", 0.8333, 0.001, 0.5498], ["Si", 0.6667, 0.1669, 0.5495], ["Si", 0.8339, 0.501, 0.5493], ["Si", 0.0009, 0.8355, 0.5499], ["Si", 0.9993, 0.3341, 0.5497], ["C", 0.1667, 0.5, 0.5356], ["C", 0.3333, 0.8333, 0.5356], ["C", 0.1667, 1.0, 0.5356], ["C", 0.3333, 0.3333, 0.5356], ["C", 0.5, 0.6667, 0.5356], ["C", 0.5, 0.1667, 0.5356], ["C", 0.6667, 0.5, 0.5356], ["C", 0.8333, 0.8333, 0.5356], ["C", 0.6667, 1.0, 0.5356], ["C", 0.8333, 0.3333, 0.5356], ["C", 0.0, 0.6667, 0.5356], ["C", 0.0, 0.1667, 0.5356], ["Si", 0.1667, 0.5, 0.4938], ["Si", 0.3333, 0.8333, 0.4938], ["Si", 0.1667, 1.0, 0.4938], ["Si", 0.3333, 0.3333, 0.4938], ["Si", 0.5, 0.6667, 0.4938], ["Si", 0.5, 0.1667, 0.4938], ["Si", 0.6667, 0.5, 0.4938], ["Si", 0.8333, 0.8333, 0.4938], ["Si", 0.6667, 1.0, 0.4938], ["Si", 0.8333, 0.3333, 0.4938], ["Si", 0.0, 0.6667, 0.4938], ["Si", 0.0, 0.1667, 0.4938], ["C", 0.1667, 0.6667, 0.4798], ["C", 0.3333, 0.0, 0.4798], ["C", 0.1667, 0.1667, 0.4798], ["C", 0.3333, 0.5, 0.4798], ["C", 0.5, 0.8333, 0.4798], ["C", 0.5, 0.3333, 0.4798], ["C", 0.6667, 0.6667, 0.4798], ["C", 0.8333, 0.0, 0.4798], ["C", 0.6667, 0.1667, 0.4798], ["C", 0.8333, 0.5, 0.4798], ["C", 0.0, 0.8333, 0.4798], ["C", 0.0, 0.3333, 0.4798], ["Si", 0.1667, 0.6667, 0.4382], ["Si", 0.3333, 0.0, 0.4382], ["Si", 0.1667, 0.1667, 0.4382], ["Si", 0.3333, 0.5, 0.4382], ["Si", 0.5, 0.8333, 0.4382], ["Si", 0.5, 0.3333, 0.4382], ["Si", 0.6667, 0.6667, 0.4382], ["Si", 0.8333, 0.0, 0.4382], ["Si", 0.6667, 0.1667, 0.4382], ["Si", 0.8333, 0.5, 0.4382], ["Si", 0.0, 0.8333, 0.4382], ["Si", 0.0, 0.3333, 0.4382], ["C", 1.0, 0.5, 0.4244], ["C", 0.1667, 0.8333, 0.4244], ["C", 0.0, 0.0, 0.4244], ["C", 0.1667, 0.3333, 0.4244], ["C", 0.3333, 0.6667, 0.4244], ["C", 0.3333, 0.1667, 0.4244], ["C", 0.5, 0.5, 0.4244], ["C", 0.6667, 0.8333, 0.4244], ["C", 0.5, 1.0, 0.4244], ["C", 0.6667, 0.3333, 0.4244], ["C", 0.8333, 0.6667, 0.4244], ["C", 0.8333, 0.1667, 0.4244], ["Si", 1.0, 0.5, 0.3826], ["Si", 0.1667, 0.8333, 0.3826], ["Si", 0.0, 0.0, 0.3826], ["Si", 0.1667, 0.3333, 0.3826], ["Si", 0.3333, 0.6667, 0.3826], ["Si", 0.3333, 0.1667, 0.3826], ["Si", 0.5, 0.5, 0.3826], ["Si", 0.6667, 0.8333, 0.3826], ["Si", 0.5, 1.0, 0.3826], ["Si", 0.6667, 0.3333, 0.3826], ["Si", 0.8333, 0.6667, 0.3826], ["Si", 0.8333, 0.1667, 0.3826], ["C", 0.1667, 0.6667, 0.3687], ["C", 0.3333, 0.0, 0.3687], ["C", 0.1667, 0.1667, 0.3687], ["C", 0.3333, 0.5, 0.3687], ["C", 0.5, 0.8333, 0.3687], ["C", 0.5, 0.3333, 0.3687], ["C", 0.6667, 0.6667, 0.3687], ["C", 0.8333, 0.0, 0.3687], ["C", 0.6667, 0.1667, 0.3687], ["C", 0.8333, 0.5, 0.3687], ["C", 0.0, 0.8333, 0.3687], ["C", 0.0, 0.3333, 0.3687], ["H", 0.1667, 0.6667, 0.3451], ["H", 0.3333, 0.0, 0.3451], ["H", 0.1667, 0.1667, 0.3451], ["H", 0.3333, 0.5, 0.3451], ["H", 0.5, 0.8333, 0.3451], ["H", 0.5, 0.3333, 0.3451], ["H", 0.6667, 0.6667, 0.3451], ["H", 0.8333, 0.0, 0.3451], ["H", 0.6667, 0.1667, 0.3451], ["H", 0.8333, 0.5, 0.3451], ["H", 0.0, 0.8333, 0.3451], ["H", 0.0, 0.3333, 0.3451], ["Si", 0.0027, 0.5008, 0.002], ["Si", 0.1677, 0.829, 0.9988], ["Si", 0.0001, 0.9999, 0.9999], ["Si", 0.1679, 0.332, 0.0007], ["Si", 0.3367, 0.6646, 0.0006], ["Si", 0.3342, 0.1653, 0.0007], ["Si", 0.5036, 0.4979, 0.9993], ["Si", 0.6671, 0.8309, 0.9999], ["Si", 0.5069, 0.0037, 0.9978], ["Si", 0.669, 0.3325, 1.0], ["Si", 0.8349, 0.665, 0.999], ["Si", 0.8355, 0.1661, 0.0007], ["C", 0.1694, 0.6656, 0.0149], ["C", 0.3357, 0.9982, 0.0127], ["C", 0.1669, 0.1648, 0.0143], ["C", 0.3367, 0.4972, 0.0139], ["C", 0.5027, 0.8346, 0.0134], ["C", 0.5023, 0.332, 0.0138], ["C", 0.668, 0.6651, 0.0135], ["C", 0.8333, 0.9985, 0.0139], ["C", 0.6706, 0.1683, 0.014], ["C", 0.8345, 0.4996, 0.0141], ["C", 0.0012, 0.833, 0.0129], ["C", 0.0017, 0.3328, 0.0144], ["Si", 0.1673, 0.6669, 0.0558], ["Si", 0.3338, 0.9993, 0.0548], ["Si", 0.1666, 0.1661, 0.0557], ["Si", 0.3342, 0.4994, 0.0554], ["Si", 0.5005, 0.834, 0.0551], ["Si", 0.5005, 0.3333, 0.0555], ["Si", 0.6667, 0.6664, 0.0552], ["Si", 0.833, 0.9995, 0.0555], ["Si", 0.6671, 0.1669, 0.0554], ["Si", 0.8333, 0.5, 0.0556], ["Si", 0.0003, 0.8333, 0.0549], ["Si", 0.0002, 0.3332, 0.0559], ["C", 0.1667, 0.5, 0.0694], ["C", 0.3333, 0.8333, 0.0694], ["C", 0.1667, 1.0, 0.0694], ["C", 0.3333, 0.3333, 0.0694], ["C", 0.5, 0.6667, 0.0694], ["C", 0.5, 0.1667, 0.0694], ["C", 0.6667, 0.5, 0.0694], ["C", 0.8333, 0.8333, 0.0694], ["C", 0.6667, 1.0, 0.0694], ["C", 0.8333, 0.3333, 0.0694], ["C", 0.0, 0.6667, 0.0694], ["C", 0.0, 0.1667, 0.0694], ["Si", 0.1667, 0.5, 0.1112], ["Si", 0.3333, 0.8333, 0.1112], ["Si", 0.1667, 1.0, 0.1112], ["Si", 0.3333, 0.3333, 0.1112], ["Si", 0.5, 0.6667, 0.1112], ["Si", 0.5, 0.1667, 0.1112], ["Si", 0.6667, 0.5, 0.1112], ["Si", 0.8333, 0.8333, 0.1112], ["Si", 0.6667, 1.0, 0.1112], ["Si", 0.8333, 0.3333, 0.1112], ["Si", 0.0, 0.6667, 0.1112], ["Si", 0.0, 0.1667, 0.1112], ["C", 0.1667, 0.6667, 0.1251], ["C", 0.3333, 0.0, 0.1251], ["C", 0.1667, 0.1667, 0.1251], ["C", 0.3333, 0.5, 0.1251], ["C", 0.5, 0.8333, 0.1251], ["C", 0.5, 0.3333, 0.1251], ["C", 0.6667, 0.6667, 0.1251], ["C", 0.8333, 0.0, 0.1251], ["C", 0.6667, 0.1667, 0.1251], ["C", 0.8333, 0.5, 0.1251], ["C", 0.0, 0.8333, 0.1251], ["C", 0.0, 0.3333, 0.1251], ["Si", 0.1667, 0.6667, 0.1668], ["Si", 0.3333, 0.0, 0.1668], ["Si", 0.1667, 0.1667, 0.1668], ["Si", 0.3333, 0.5, 0.1668], ["Si", 0.5, 0.8333, 0.1668], ["Si", 0.5, 0.3333, 0.1668], ["Si", 0.6667, 0.6667, 0.1668], ["Si", 0.8333, 0.0, 0.1668], ["Si", 0.6667, 0.1667, 0.1668], ["Si", 0.8333, 0.5, 0.1668], ["Si", 0.0, 0.8333, 0.1668], ["Si", 0.0, 0.3333, 0.1668], ["C", 1.0, 0.5, 0.1805], ["C", 0.1667, 0.8333, 0.1805], ["C", 0.0, 0.0, 0.1805], ["C", 0.1667, 0.3333, 0.1805], ["C", 0.3333, 0.6667, 0.1805], ["C", 0.3333, 0.1667, 0.1805], ["C", 0.5, 0.5, 0.1805], ["C", 0.6667, 0.8333, 0.1805], ["C", 0.5, 1.0, 0.1805], ["C", 0.6667, 0.3333, 0.1805], ["C", 0.8333, 0.6667, 0.1805], ["C", 0.8333, 0.1667, 0.1805], ["Si", 1.0, 0.5, 0.2223], ["Si", 0.1667, 0.8333, 0.2223], ["Si", 0.0, 0.0, 0.2223], ["Si", 0.1667, 0.3333, 0.2223], ["Si", 0.3333, 0.6667, 0.2223], ["Si", 0.3333, 0.1667, 0.2223], ["Si", 0.5, 0.5, 0.2223], ["Si", 0.6667, 0.8333, 0.2223], ["Si", 0.5, 1.0, 0.2223], ["Si", 0.6667, 0.3333, 0.2223], ["Si", 0.8333, 0.6667, 0.2223], ["Si", 0.8333, 0.1667, 0.2223], ["C", 0.1667, 0.6667, 0.2362], ["C", 0.3333, 0.0, 0.2362], ["C", 0.1667, 0.1667, 0.2362], ["C", 0.3333, 0.5, 0.2362], ["C", 0.5, 0.8333, 0.2362], ["C", 0.5, 0.3333, 0.2362], ["C", 0.6667, 0.6667, 0.2362], ["C", 0.8333, 0.0, 0.2362], ["C", 0.6667, 0.1667, 0.2362], ["C", 0.8333, 0.5, 0.2362], ["C", 0.0, 0.8333, 0.2362], ["C", 0.0, 0.3333, 0.2362], ["H", 0.1667, 0.6667, 0.2599], ["H", 0.3333, 0.0, 0.2599], ["H", 0.1667, 0.1667, 0.2599], ["H", 0.3333, 0.5, 0.2599], ["H", 0.5, 0.8333, 0.2599], ["H", 0.5, 0.3333, 0.2599], ["H", 0.6667, 0.6667, 0.2599], ["H", 0.8333, 0.0, 0.2599], ["H", 0.6667, 0.1667, 0.2599], ["H", 0.8333, 0.5, 0.2599], ["H", 0.0, 0.8333, 0.2599], ["H", 0.0, 0.3333, 0.2599], ["N", 0.0007, 0.5141, 0.6444], ["O", 0.709, 0.0437, 0.9131], ["In", 0.7181, 0.9904, 0.8697], ["Ga", 0.4879, 0.2298, 0.7232], ["In", 0.224, 0.7852, 0.8325], ["O", 0.6753, 0.6978, 0.6875], ["O", 0.1804, 0.7027, 0.6897], ["O", 0.0259, 0.7157, 0.8117], ["Ga", 0.8338, 0.6918, 0.8189], ["O", 0.8218, 0.0248, 0.6928], ["O", 0.0136, 0.1744, 0.9182], ["O", 0.4862, 0.1265, 0.7551], ["Ga", 0.1376, 0.4599, 0.8323], ["O", 0.9976, 0.0144, 0.9634], ["Ga", 0.5896, 0.3608, 0.7843], ["O", 0.1593, 0.8053, 0.9635], ["N", 0.9801, 0.0124, 0.6452], ["In", 0.6658, 0.5166, 0.6652], ["In", 0.8177, 0.5841, 0.7322], ["O", 0.7818, 0.8318, 0.915], ["O", 0.9842, 0.6382, 0.9078], ["O", 0.8199, 0.7572, 0.7533], ["O", 0.5217, 0.1979, 0.9137], ["O", 0.6195, 0.2321, 0.8063], ["O", 0.5118, 0.8124, 0.8607], ["Ga", 0.1548, 0.8252, 0.9023], ["N", 0.2272, 0.2033, 0.8555], ["Ga", 0.0781, 0.2033, 0.8792], ["O", 0.1524, 0.319, 0.9645], ["O", 0.3268, 0.6677, 0.6419], ["O", 0.3212, 0.8023, 0.7522], ["Ga", 0.9164, 0.8524, 0.8885], ["O", 0.6686, 0.3352, 0.9631], ["O", 0.3136, 0.2713, 0.9153], ["O", 0.5002, 0.8442, 0.6861], ["O", 0.178, 0.2131, 0.6856], ["N", 0.5002, 0.0124, 0.643], ["O", 0.3289, 0.2557, 0.7338], ["Ga", 0.0348, 0.4, 0.7327], ["Ga", 0.7748, 0.2997, 0.8324], ["N", 0.4902, 0.5106, 0.6419], ["Ga", 0.8222, 0.9939, 0.9394], ["O", 0.1396, 0.4987, 0.9171], ["O", 0.4971, 0.3288, 0.6874], ["Ga", 0.489, 0.3314, 0.9375], ["O", 0.2183, 0.45, 0.7513], ["In", 0.2111, 0.247, 0.7702], ["O", 0.5092, 0.8132, 0.7981], ["Ga", 0.5083, 0.6996, 0.83], ["O", 0.6705, 0.1968, 0.6873], ["Ga", 0.3149, 0.9761, 0.7681], ["In", 0.4115, 0.4777, 0.7269], ["O", 0.2979, 0.7926, 0.9145], ["Ga", 0.0026, 0.91, 0.7655], ["O", 0.3335, 0.6537, 0.9653], ["Ga", 0.8553, 0.0645, 0.7329], ["O", 0.5162, 0.496, 0.9627], ["O", 0.5015, 0.6523, 0.7549], ["Ga", 0.007, 0.3334, 0.9406], ["Ga", 0.1914, 0.6644, 0.9457], ["O", 0.532, 0.0247, 0.9628], ["O", 0.7578, 0.9789, 0.7681], ["Ga", 0.8429, 0.8544, 0.6687], ["O", 0.4969, 0.6032, 0.9058], ["Ga", 0.3492, 0.6685, 0.7723], ["In", 0.1566, 0.0263, 0.7026], ["Ga", 0.9784, 0.5515, 0.7889], ["O", 0.3481, 0.1889, 0.6403], ["Ga", 0.8394, 0.5128, 0.9391], ["O", 0.1752, 0.8362, 0.642], ["O", 0.3454, 0.5162, 0.8384], ["Ga", 0.562, 0.0214, 0.8073], ["Ga", 0.6566, 0.0209, 0.6702], ["O", 0.7776, 0.519, 0.7958], ["Ga", 0.3869, 0.3655, 0.8366], ["O", 0.8273, 0.651, 0.9632], ["O", 0.832, 0.1774, 0.6426], ["O", 0.8207, 0.4247, 0.8636], ["O", 0.6754, 0.5019, 0.9172], ["O", 0.3441, 0.5212, 0.6872], ["In", 0.0882, 0.0426, 0.8269], ["Ga", 0.6733, 0.7788, 0.775], ["O", 0.1658, 0.6097, 0.8615], ["O", 0.8463, 0.6844, 0.6401], ["Ga", 0.8775, 0.1607, 0.7931], ["O", 0.0044, 0.5005, 0.9652], ["O", 0.1673, 0.35, 0.6404], ["Ga", 0.6514, 0.1602, 0.9343], ["O", 0.234, 0.9245, 0.8657], ["O", 0.9829, 0.8193, 0.6899], ["N", 0.9987, 0.5558, 0.7466], ["O", 0.0928, 0.956, 0.9088], ["O", 0.6652, 0.8434, 0.6414], ["O", 0.6475, 0.6751, 0.8114], ["Ga", 0.7016, 0.4995, 0.8766], ["Ga", 0.9928, 0.4768, 0.8878], ["Ga", 0.0038, 0.1813, 0.6675], ["O", 0.3691, 0.9588, 0.8072], ["O", 0.1874, 0.0407, 0.7856], ["O", 0.0284, 0.3336, 0.8642], ["O", 0.8501, 0.3489, 0.921], ["Ga", 0.5066, 0.6862, 0.6667], ["O", 0.9493, 0.386, 0.8098], ["Ga", 0.1641, 0.5127, 0.6674], ["O", 0.8197, 0.6928, 0.8616], ["Ga", 0.157, 0.7252, 0.7297], ["In", 0.3551, 0.1471, 0.8833], ["O", 0.9145, 0.8857, 0.8041], ["Ga", 0.5011, 0.1753, 0.6628], ["Ga", 0.1642, 0.161, 0.9419], ["O", 0.9277, 0.0077, 0.8653], ["O", 0.0655, 0.2138, 0.8041], ["O", 0.6104, 0.4179, 0.7435], ["O", 0.2056, 0.6081, 0.8018], ["Ga", 0.8489, 0.3547, 0.6716], ["O", 0.3579, 0.0361, 0.6924], ["O", 0.3303, 0.1787, 0.9647], ["Ga", 0.3462, 0.8676, 0.6694], ["O", 0.028, 0.0629, 0.74], ["O", 0.6675, 0.3401, 0.6399], ["O", 0.8432, 0.1661, 0.9638], ["Ga", 0.631, 0.6617, 0.9349], ["O", 0.4155, 0.3497, 0.7966], ["In", 0.3498, 0.6515, 0.8926], ["Ga", 0.3334, 0.3435, 0.6625], ["O", 0.5305, 0.3684, 0.8593], ["O", 0.8395, 0.5222, 0.6891], ["N", 0.0124, 0.3537, 0.6914], ["O", 0.8986, 0.2364, 0.7533], ["N", 0.7427, 0.1008, 0.828], ["O", 0.1429, 0.8878, 0.741], ["Ga", 0.0101, 0.687, 0.6648], ["O", 0.6777, 0.8287, 0.9635]]}, "structure_after_r2scan": {"lattice_angstrom": [[9.228, 5.328, 0.0], [-9.228, 5.328, 0.0], [0.0, 0.0, 45.302]], "sites_fractional": [["Si", 0.9988, 0.5036, 0.6063], ["Si", 0.168, 0.8369, 0.6055], ["Si", 0.9964, 0.0055, 0.6082], ["Si", 0.1645, 0.337, 0.6037], ["Si", 0.3304, 0.6688, 0.6049], ["Si", 0.3332, 0.1703, 0.6041], ["Si", 0.4982, 0.505, 0.6045], ["Si", 0.6656, 0.8386, 0.6051], ["Si", 0.4988, 0.0031, 0.6054], ["Si", 0.6656, 0.3362, 0.6041], ["Si", 0.8354, 0.6726, 0.6039], ["Si", 0.8294, 0.1687, 0.6059], ["C", 0.1648, 0.669, 0.5913], ["C", 0.3326, 0.003, 0.5913], ["C", 0.1648, 0.1692, 0.5919], ["C", 0.3309, 0.5032, 0.5906], ["C", 0.4978, 0.8354, 0.5915], ["C", 0.4998, 0.3373, 0.5907], ["C", 0.6673, 0.6717, 0.5914], ["C", 0.8316, 0.0042, 0.5916], ["C", 0.6655, 0.1693, 0.5912], ["C", 0.8327, 0.5033, 0.5914], ["C", 0.0018, 0.84, 0.5922], ["C", 0.9966, 0.3353, 0.5919], ["Si", 0.1661, 0.6667, 0.5496], ["Si", 0.3331, 0.0001, 0.5495], ["Si", 0.1657, 0.1664, 0.5498], ["Si", 0.3328, 0.5006, 0.5492], ["Si", 0.4995, 0.8336, 0.5496], ["Si", 0.5001, 0.3341, 0.5492], ["Si", 0.6668, 0.6676, 0.5495], ["Si", 0.8331, 0.0008, 0.5498], ["Si", 0.6665, 0.1667, 0.5495], ["Si", 0.8334, 0.5004, 0.5495], ["Si", 0.0007, 0.8352, 0.5499], ["Si", 0.999, 0.3334, 0.5497], ["C", 0.1667, 0.5, 0.5356], ["C", 0.3333, 0.8333, 0.5356], ["C", 0.1667, 1.0, 0.5356], ["C", 0.3333, 0.3333, 0.5356], ["C", 0.5, 0.6667, 0.5356], ["C", 0.5, 0.1667, 0.5356], ["C", 0.6667, 0.5, 0.5356], ["C", 0.8333, 0.8333, 0.5356], ["C", 0.6667, 1.0, 0.5356], ["C", 0.8333, 0.3333, 0.5356], ["C", 0.0, 0.6667, 0.5356], ["C", 0.0, 0.1667, 0.5356], ["Si", 0.1667, 0.5, 0.4938], ["Si", 0.3333, 0.8333, 0.4938], ["Si", 0.1667, 1.0, 0.4938], ["Si", 0.3333, 0.3333, 0.4938], ["Si", 0.5, 0.6667, 0.4938], ["Si", 0.5, 0.1667, 0.4938], ["Si", 0.6667, 0.5, 0.4938], ["Si", 0.8333, 0.8333, 0.4938], ["Si", 0.6667, 1.0, 0.4938], ["Si", 0.8333, 0.3333, 0.4938], ["Si", 0.0, 0.6667, 0.4938], ["Si", 0.0, 0.1667, 0.4938], ["C", 0.1667, 0.6667, 0.4798], ["C", 0.3333, 0.0, 0.4798], ["C", 0.1667, 0.1667, 0.4798], ["C", 0.3333, 0.5, 0.4798], ["C", 0.5, 0.8333, 0.4798], ["C", 0.5, 0.3333, 0.4798], ["C", 0.6667, 0.6667, 0.4798], ["C", 0.8333, 0.0, 0.4798], ["C", 0.6667, 0.1667, 0.4798], ["C", 0.8333, 0.5, 0.4798], ["C", 0.0, 0.8333, 0.4798], ["C", 0.0, 0.3333, 0.4798], ["Si", 0.1667, 0.6667, 0.4382], ["Si", 0.3333, 0.0, 0.4382], ["Si", 0.1667, 0.1667, 0.4382], ["Si", 0.3333, 0.5, 0.4382], ["Si", 0.5, 0.8333, 0.4382], ["Si", 0.5, 0.3333, 0.4382], ["Si", 0.6667, 0.6667, 0.4382], ["Si", 0.8333, 0.0, 0.4382], ["Si", 0.6667, 0.1667, 0.4382], ["Si", 0.8333, 0.5, 0.4382], ["Si", 0.0, 0.8333, 0.4382], ["Si", 0.0, 0.3333, 0.4382], ["C", 1.0, 0.5, 0.4244], ["C", 0.1667, 0.8333, 0.4244], ["C", 0.0, 0.0, 0.4244], ["C", 0.1667, 0.3333, 0.4244], ["C", 0.3333, 0.6667, 0.4244], ["C", 0.3333, 0.1667, 0.4244], ["C", 0.5, 0.5, 0.4244], ["C", 0.6667, 0.8333, 0.4244], ["C", 0.5, 1.0, 0.4244], ["C", 0.6667, 0.3333, 0.4244], ["C", 0.8333, 0.6667, 0.4244], ["C", 0.8333, 0.1667, 0.4244], ["Si", 1.0, 0.5, 0.3826], ["Si", 0.1667, 0.8333, 0.3826], ["Si", 0.0, 0.0, 0.3826], ["Si", 0.1667, 0.3333, 0.3826], ["Si", 0.3333, 0.6667, 0.3826], ["Si", 0.3333, 0.1667, 0.3826], ["Si", 0.5, 0.5, 0.3826], ["Si", 0.6667, 0.8333, 0.3826], ["Si", 0.5, 1.0, 0.3826], ["Si", 0.6667, 0.3333, 0.3826], ["Si", 0.8333, 0.6667, 0.3826], ["Si", 0.8333, 0.1667, 0.3826], ["C", 0.1667, 0.6667, 0.3687], ["C", 0.3333, 0.0, 0.3687], ["C", 0.1667, 0.1667, 0.3687], ["C", 0.3333, 0.5, 0.3687], ["C", 0.5, 0.8333, 0.3687], ["C", 0.5, 0.3333, 0.3687], ["C", 0.6667, 0.6667, 0.3687], ["C", 0.8333, 0.0, 0.3687], ["C", 0.6667, 0.1667, 0.3687], ["C", 0.8333, 0.5, 0.3687], ["C", 0.0, 0.8333, 0.3687], ["C", 0.0, 0.3333, 0.3687], ["H", 0.1667, 0.6667, 0.3451], ["H", 0.3333, 0.0, 0.3451], ["H", 0.1667, 0.1667, 0.3451], ["H", 0.3333, 0.5, 0.3451], ["H", 0.5, 0.8333, 0.3451], ["H", 0.5, 0.3333, 0.3451], ["H", 0.6667, 0.6667, 0.3451], ["H", 0.8333, 0.0, 0.3451], ["H", 0.6667, 0.1667, 0.3451], ["H", 0.8333, 0.5, 0.3451], ["H", 0.0, 0.8333, 0.3451], ["H", 0.0, 0.3333, 0.3451], ["Si", 0.0008, 0.4976, 0.0015], ["Si", 0.167, 0.8265, 0.9985], ["Si", 0.0005, 0.9964, 0.9999], ["Si", 0.1666, 0.3295, 0.001], ["Si", 0.3347, 0.6618, 0.0], ["Si", 0.334, 0.1631, 0.0012], ["Si", 0.5022, 0.4953, 0.9995], ["Si", 0.6667, 0.8283, 0.9996], ["Si", 0.5058, 1.0, 0.9976], ["Si", 0.667, 0.3292, 0.0002], ["Si", 0.8331, 0.6607, 0.9986], ["Si", 0.8337, 0.161, 0.0003], ["C", 0.1678, 0.6626, 0.0144], ["C", 0.335, 0.9957, 0.0124], ["C", 0.1664, 0.1628, 0.0143], ["C", 0.3354, 0.4953, 0.0135], ["C", 0.5013, 0.8312, 0.0129], ["C", 0.5014, 0.33, 0.014], ["C", 0.6674, 0.6627, 0.0132], ["C", 0.8333, 0.9956, 0.0136], ["C", 0.6695, 0.1649, 0.0136], ["C", 0.8336, 0.4964, 0.0138], ["C", 0.0002, 0.8294, 0.0125], ["C", 0.9997, 0.3297, 0.0138], ["Si", 0.167, 0.6663, 0.0556], ["Si", 0.3337, 0.9986, 0.0548], ["Si", 0.1664, 0.1657, 0.0557], ["Si", 0.334, 0.4992, 0.0554], ["Si", 0.5001, 0.8333, 0.0549], ["Si", 0.5004, 0.333, 0.0556], ["Si", 0.6667, 0.666, 0.0551], ["Si", 0.833, 0.999, 0.0554], ["Si", 0.667, 0.1663, 0.0553], ["Si", 0.8332, 0.4995, 0.0555], ["Si", 0.9999, 0.8325, 0.0548], ["Si", 0.9996, 0.3327, 0.0557], ["C", 0.1667, 0.5, 0.0694], ["C", 0.3333, 0.8333, 0.0694], ["C", 0.1667, 1.0, 0.0694], ["C", 0.3333, 0.3333, 0.0694], ["C", 0.5, 0.6667, 0.0694], ["C", 0.5, 0.1667, 0.0694], ["C", 0.6667, 0.5, 0.0694], ["C", 0.8333, 0.8333, 0.0694], ["C", 0.6667, 1.0, 0.0694], ["C", 0.8333, 0.3333, 0.0694], ["C", 0.0, 0.6667, 0.0694], ["C", 0.0, 0.1667, 0.0694], ["Si", 0.1667, 0.5, 0.1112], ["Si", 0.3333, 0.8333, 0.1112], ["Si", 0.1667, 1.0, 0.1112], ["Si", 0.3333, 0.3333, 0.1112], ["Si", 0.5, 0.6667, 0.1112], ["Si", 0.5, 0.1667, 0.1112], ["Si", 0.6667, 0.5, 0.1112], ["Si", 0.8333, 0.8333, 0.1112], ["Si", 0.6667, 1.0, 0.1112], ["Si", 0.8333, 0.3333, 0.1112], ["Si", 0.0, 0.6667, 0.1112], ["Si", 0.0, 0.1667, 0.1112], ["C", 0.1667, 0.6667, 0.1251], ["C", 0.3333, 0.0, 0.1251], ["C", 0.1667, 0.1667, 0.1251], ["C", 0.3333, 0.5, 0.1251], ["C", 0.5, 0.8333, 0.1251], ["C", 0.5, 0.3333, 0.1251], ["C", 0.6667, 0.6667, 0.1251], ["C", 0.8333, 0.0, 0.1251], ["C", 0.6667, 0.1667, 0.1251], ["C", 0.8333, 0.5, 0.1251], ["C", 0.0, 0.8333, 0.1251], ["C", 0.0, 0.3333, 0.1251], ["Si", 0.1667, 0.6667, 0.1668], ["Si", 0.3333, 0.0, 0.1668], ["Si", 0.1667, 0.1667, 0.1668], ["Si", 0.3333, 0.5, 0.1668], ["Si", 0.5, 0.8333, 0.1668], ["Si", 0.5, 0.3333, 0.1668], ["Si", 0.6667, 0.6667, 0.1668], ["Si", 0.8333, 0.0, 0.1668], ["Si", 0.6667, 0.1667, 0.1668], ["Si", 0.8333, 0.5, 0.1668], ["Si", 0.0, 0.8333, 0.1668], ["Si", 0.0, 0.3333, 0.1668], ["C", 1.0, 0.5, 0.1805], ["C", 0.1667, 0.8333, 0.1805], ["C", 0.0, 0.0, 0.1805], ["C", 0.1667, 0.3333, 0.1805], ["C", 0.3333, 0.6667, 0.1805], ["C", 0.3333, 0.1667, 0.1805], ["C", 0.5, 0.5, 0.1805], ["C", 0.6667, 0.8333, 0.1805], ["C", 0.5, 1.0, 0.1805], ["C", 0.6667, 0.3333, 0.1805], ["C", 0.8333, 0.6667, 0.1805], ["C", 0.8333, 0.1667, 0.1805], ["Si", 1.0, 0.5, 0.2223], ["Si", 0.1667, 0.8333, 0.2223], ["Si", 0.0, 0.0, 0.2223], ["Si", 0.1667, 0.3333, 0.2223], ["Si", 0.3333, 0.6667, 0.2223], ["Si", 0.3333, 0.1667, 0.2223], ["Si", 0.5, 0.5, 0.2223], ["Si", 0.6667, 0.8333, 0.2223], ["Si", 0.5, 1.0, 0.2223], ["Si", 0.6667, 0.3333, 0.2223], ["Si", 0.8333, 0.6667, 0.2223], ["Si", 0.8333, 0.1667, 0.2223], ["C", 0.1667, 0.6667, 0.2362], ["C", 0.3333, 0.0, 0.2362], ["C", 0.1667, 0.1667, 0.2362], ["C", 0.3333, 0.5, 0.2362], ["C", 0.5, 0.8333, 0.2362], ["C", 0.5, 0.3333, 0.2362], ["C", 0.6667, 0.6667, 0.2362], ["C", 0.8333, 0.0, 0.2362], ["C", 0.6667, 0.1667, 0.2362], ["C", 0.8333, 0.5, 0.2362], ["C", 0.0, 0.8333, 0.2362], ["C", 0.0, 0.3333, 0.2362], ["H", 0.1667, 0.6667, 0.2599], ["H", 0.3333, 0.0, 0.2599], ["H", 0.1667, 0.1667, 0.2599], ["H", 0.3333, 0.5, 0.2599], ["H", 0.5, 0.8333, 0.2599], ["H", 0.5, 0.3333, 0.2599], ["H", 0.6667, 0.6667, 0.2599], ["H", 0.8333, 0.0, 0.2599], ["H", 0.6667, 0.1667, 0.2599], ["H", 0.8333, 0.5, 0.2599], ["H", 0.0, 0.8333, 0.2599], ["H", 0.0, 0.3333, 0.2599], ["N", 0.9982, 0.5068, 0.6447], ["O", 0.7043, 0.0213, 0.9099], ["In", 0.6915, 0.9606, 0.8652], ["Ga", 0.5038, 0.1758, 0.7245], ["In", 0.2513, 0.7368, 0.8296], ["O", 0.6773, 0.698, 0.687], ["O", 0.1746, 0.687, 0.6887], ["O", 0.041, 0.694, 0.8105], ["Ga", 0.8351, 0.6673, 0.8185], ["O", 0.8208, 0.0133, 0.6935], ["O", 0.0111, 0.1526, 0.9176], ["O", 0.4931, 0.0505, 0.7554], ["Ga", 0.1269, 0.4045, 0.8307], ["O", 0.0034, 0.0101, 0.9632], ["Ga", 0.5882, 0.36, 0.7868], ["O", 0.1603, 0.8035, 0.963], ["N", 0.982, 0.0128, 0.6457], ["In", 0.663, 0.5129, 0.6664], ["In", 0.8069, 0.5393, 0.7344], ["O", 0.7902, 0.8115, 0.9174], ["O", 0.9724, 0.6058, 0.9054], ["O", 0.8138, 0.715, 0.755], ["O", 0.5175, 0.1778, 0.9139], ["O", 0.5924, 0.2141, 0.8074], ["O", 0.487, 0.7743, 0.8561], ["Ga", 0.1373, 0.7833, 0.8944], ["N", 0.2119, 0.1553, 0.8556], ["Ga", 0.0514, 0.1538, 0.8768], ["O", 0.1499, 0.3157, 0.9644], ["O", 0.3264, 0.6683, 0.6419], ["O", 0.3021, 0.7391, 0.7511], ["Ga", 0.8965, 0.8221, 0.8863], ["O", 0.6639, 0.3302, 0.9632], ["O", 0.3174, 0.2648, 0.9158], ["O", 0.4974, 0.8367, 0.6864], ["O", 0.1856, 0.2119, 0.6887], ["N", 0.4983, 0.0087, 0.6435], ["O", 0.3286, 0.1905, 0.7367], ["Ga", 0.0162, 0.3566, 0.7327], ["Ga", 0.7529, 0.273, 0.8313], ["N", 0.4897, 0.5086, 0.6421], ["Ga", 0.8278, 0.9814, 0.938], ["O", 0.13, 0.4723, 0.9159], ["O", 0.4887, 0.331, 0.6889], ["Ga", 0.4939, 0.32, 0.9388], ["O", 0.2011, 0.3946, 0.7489], ["In", 0.2082, 0.2064, 0.7724], ["O", 0.4735, 0.7212, 0.7938], ["Ga", 0.4977, 0.6506, 0.8287], ["O", 0.6552, 0.1882, 0.6906], ["Ga", 0.3029, 0.9172, 0.767], ["In", 0.3757, 0.4012, 0.7208], ["O", 0.2831, 0.7654, 0.9108], ["Ga", 0.9962, 0.8722, 0.767], ["O", 0.3273, 0.6482, 0.9645], ["Ga", 0.8362, 0.0166, 0.7346], ["O", 0.5133, 0.4903, 0.9626], ["O", 0.4849, 0.5751, 0.7497], ["Ga", 0.9998, 0.3188, 0.9406], ["Ga", 0.187, 0.662, 0.945], ["O", 0.5308, 0.0165, 0.9624], ["O", 0.7151, 0.9148, 0.7642], ["Ga", 0.8462, 0.8521, 0.6689], ["O", 0.5085, 0.6068, 0.9049], ["Ga", 0.3289, 0.5943, 0.7678], ["In", 0.1626, 0.0168, 0.7057], ["Ga", 0.9884, 0.5264, 0.789], ["O", 0.3449, 0.1826, 0.6406], ["Ga", 0.8334, 0.4966, 0.9392], ["O", 0.1753, 0.8315, 0.6421], ["O", 0.3357, 0.476, 0.842], ["Ga", 0.5675, 0.0316, 0.7944], ["Ga", 0.6537, 0.0081, 0.6691], ["O", 0.7809, 0.4954, 0.797], ["Ga", 0.3702, 0.3228, 0.838], ["O", 0.8216, 0.6396, 0.9626], ["O", 0.8213, 0.1714, 0.6435], ["O", 0.8057, 0.3894, 0.8635], ["O", 0.6696, 0.4816, 0.9168], ["O", 0.333, 0.5125, 0.6868], ["In", 0.1228, 0.9648, 0.8302], ["Ga", 0.6409, 0.7208, 0.7715], ["O", 0.1544, 0.566, 0.8598], ["O", 0.8449, 0.6793, 0.6407], ["Ga", 0.8921, 0.1614, 0.7963], ["O", 0.0005, 0.495, 0.964], ["O", 0.1649, 0.3414, 0.6407], ["Ga", 0.6501, 0.137, 0.9325], ["O", 0.224, 0.8792, 0.8582], ["O", 0.9891, 0.8197, 0.6893], ["N", 0.9888, 0.5148, 0.7466], ["O", 0.0859, 0.9215, 0.9007], ["O", 0.6627, 0.8441, 0.6417], ["O", 0.6476, 0.6408, 0.8105], ["Ga", 0.6924, 0.4701, 0.8768], ["Ga", 0.9815, 0.4415, 0.8864], ["Ga", 0.0042, 0.1732, 0.6695], ["O", 0.3758, 0.9142, 0.8042], ["O", 0.1938, 0.0059, 0.786], ["O", 0.0102, 0.2923, 0.8632], ["O", 0.8397, 0.3254, 0.9209], ["Ga", 0.5034, 0.6778, 0.6679], ["O", 0.9265, 0.3523, 0.8095], ["Ga", 0.1592, 0.5033, 0.6678], ["O", 0.8118, 0.6607, 0.8606], ["Ga", 0.1426, 0.6825, 0.7287], ["In", 0.3447, 0.1261, 0.8868], ["O", 0.9283, 0.8639, 0.8065], ["Ga", 0.4947, 0.1683, 0.6633], ["Ga", 0.1692, 0.1685, 0.9435], ["O", 0.8957, 0.9716, 0.8643], ["O", 0.0833, 0.2244, 0.8064], ["O", 0.6143, 0.3558, 0.7459], ["O", 0.1868, 0.5477, 0.7996], ["Ga", 0.8426, 0.3454, 0.6707], ["O", 0.3634, 0.027, 0.694], ["O", 0.3322, 0.1772, 0.9651], ["Ga", 0.3443, 0.8522, 0.6676], ["O", 0.0178, 0.0276, 0.7429], ["O", 0.6647, 0.3338, 0.6412], ["O", 0.8406, 0.1549, 0.9629], ["Ga", 0.6312, 0.6525, 0.9362], ["O", 0.4073, 0.331, 0.7975], ["In", 0.3337, 0.6106, 0.8924], ["Ga", 0.3296, 0.3374, 0.6603], ["O", 0.521, 0.3377, 0.8596], ["O", 0.8365, 0.5127, 0.6896], ["N", 0.0018, 0.3365, 0.6909], ["O", 0.8866, 0.1925, 0.7547], ["N", 0.7246, 0.0744, 0.8223], ["O", 0.1346, 0.8467, 0.7417], ["Ga", 0.0088, 0.6817, 0.6646], ["O", 0.6785, 0.8259, 0.9632]]}, "definitions": "The barrier for holes is the channel's valence edge less the insulator's, and that for electrons is the insulator's conduction edge less the channel's. By our own rule, the glass's valence edge passes over one filled level for every 20 anions, which in oxides usually puts it 0.2 to 0.7 eV under the highest, and with nitrogen can put it further. Its conduction edge passes over up to as many empty levels that are spread over fewer than ten atoms.", "run_times": ["r²SCAN and HSE06 on the channel's crystal (8 atoms): 8 s on 16 vCPUs (Intel Xeon).", "melt, quench and vibrations of the glass with PET-MAD, 6 runs (124 atoms): 2,770 to 3,298 s each on 4 vCPUs (AMD EPYC).", "r²SCAN relaxation of the glass in the DFT code, 6 runs (124 atoms): 160 to 546 s each on 16 vCPUs (AMD EPYC, Intel Xeon).", "levels of the glass in the DFT code, once with HSE06 and twice with dielectric-dependent PBE0, 6 runs (124 atoms): 528 to 2,396 s each on 16 vCPUs (AMD EPYC, Intel Xeon).", "melt and quench of the insulator on the channel with PET-MAD, 10 runs (301 atoms): 838 to 1,819 s each on 16 vCPUs (AMD EPYC, Intel Xeon).", "r²SCAN relaxation of the stack in the DFT code, 10 runs (397 atoms): 209 to 415 s each on 16 vCPUs (AMD EPYC, Intel Xeon)."]}